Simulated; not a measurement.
{"formula": "BaCrSeO6", "space_group": "C2", "property": "relaxed structure and formation energy", "method": {"name": "r²SCAN", "program": "dft", "known_error": "On oxides and halides in our tests, it missed measured formation enthalpies by 0.07 eV per atom and volumes by 1% on average. Its competing phases and elements may have used any of our builds. Put on one zero, their energies agreed within 0.13 meV per atom in nine of ten, but about one magnetic run in fifty ended in another state."}, "notes": ["A learned potential took the relaxation's first steps, and DFT finished it. No distortion of lower symmetry was looked for, except any that an order of spins or orbitals brings, so the crystal may be unstable against one.", "The hull is built from a list of measured and predicted phases of these elements, in the same method. Most of those were relaxed by a learned potential and then loosely by DFT, which in a few left the potential's cell as it was.", "In our tests the cohesive energies of 22 transition metals missed by 0.4 eV per atom on average, and a compound carries its elements' errors in proportion.", "A label such as O1 counts that element's sites, in the structure's order.", "Our list of phases has no other structure of this formula, so none was compared.", "Its gap is called direct or indirect in the zone of the magnetic cell, which is twice as large as the crystal's primitive cell and folds its bands.", "r²SCAN can choose the wrong magnetic order, or give one to a crystal that really has none."], "caution": "Some of these results are doubtful; see the notes after them.", "structure": {"cell": {"a": 5.05, "b": 8.49, "c": 5.776, "beta": 91.51}, "sites": [["Ba", "2a", 0, 0, 0], ["Cr", "2b", 0, 0.6727, 0.5], ["Se", "2b", 0, 0.3296, 0.5], ["O", "4c", 0.1106, 0.4887, 0.68], ["O", "4c", 0.183, 0.1935, 0.6797], ["O", "4c", 0.2078, 0.8007, 0.6839]], "relaxed_in": "r²SCAN", "before_relaxation": {"source": "a calculated one from the Alexandria database", "space_group": "C2", "cell": {"a": 5.133, "b": 8.655, "c": 5.823, "beta": 91.29}, "sites": [["Ba", "2a", 0, 0, 0], ["Cr", "2b", 0, 0.672, 0.5], ["Se", "2b", 0, 0.3302, 0.5], ["O", "4c", 0.1095, 0.4889, 0.6819], ["O", "4c", 0.1817, 0.1948, 0.6813], ["O", "4c", 0.2087, 0.8015, 0.6857]]}}, "values": {"formation_energy_eV_per_atom": -1.829, "energy_above_hull_meV_per_atom": 149, "cohesive_energy_eV_per_atom": 4.62, "band_gap_eV": 0.97, "gap_is_direct": false, "least_direct_gap_eV": 0.99, "density_g_per_cm3": 4.89, "volume_Å3_per_atom": 13.75, "magnetic_order": "antiferromagnetic", "kind_of_order_is_decided_in_this_method": true, "net_moment_μB_per_formula_unit": 0.0, "dimensions_of_bonding": 3, "is_polar": true, "nearest_neighbours_Å": {"Se–O": 1.79, "Cr–O": 1.83, "Ba–O": 2.66}, "neighbours": {"Ba": "6 O (4 at 2.66 and 2 at 2.72 Å) [BaO₆ octahedron, angles 77 to 104°; 4 more O at 3.45 to 3.55 Å]", "Cr": "6 O (2 at 1.83, 2 at 1.94 and 2 at 1.95 Å) [CrO₆ octahedron, angles 74 to 107°]", "Se": "6 O (4 at 1.79 and 2 at 1.86 Å) [SeO₆ octahedron, angles 81 to 101°]", "O1": "1 Se at 1.79 Å, 1 Cr at 1.95 Å (Se–O–Cr 102°) and 1 Ba at 2.66 Å", "O2": "1 Se at 1.79 Å, 1 Cr at 1.94 Å (Se–O–Cr 100°) and 1 Ba at 2.66 Å", "O3": "1 Cr at 1.83 Å, 1 Se at 1.86 Å (Cr–O–Se 101°) and 1 Ba at 2.72 Å"}, "lowest_mixture_of_other_formulas": [{"formula": "BaSeO4", "space_group": "Pnma", "share_of_atoms": 0.667, "formation_energy_eV_per_atom": -1.875, "structure_is_from": "the Materials Project"}, {"formula": "CrO2", "space_group": "P4_2/mnm", "share_of_atoms": 0.333, "formation_energy_eV_per_atom": -2.185, "structure_is_from": "the Materials Project"}], "energy_above_that_mixture_meV_per_atom": 149}, "notes_on_the_results": {"notes": ["Through its 6 O, Ba shares corners with 6 Cr and 6 Se. Through its 6 O, Cr shares edges with 3 Se, and corners with 6 Ba. Through its 6 O, Se shares edges with 3 Cr, and corners with 6 Ba.", "The formation energy is relative to bcc Ba, antiferromagnetic bcc Cr, trigonal Se and O₂ molecules.", "Without a U, the gap in r²SCAN of a compound with moments on an open d shell can be several times too narrow."]}, "run_times": {"relaxation_and_ground_state": ["The learned potential PET-OMat, first guess at the structure, which DFT may not use (9 atoms): 8 s on 4 vCPUs (Intel Xeon).", "r²SCAN single point, 6 runs (9 atoms): from 15 s (144 k-points, light settings) to 29 s (192 k-points, spin-polarised, light settings) on 4 vCPUs (AMD EPYC), summing to 2.3 min.", "r²SCAN single point, 6 runs (spin-polarised): from 11 s (18 atoms, 80 k-points, light settings) to 20 s (9 atoms, 384 k-points) on 16 vCPUs (AMD EPYC), summing to 89 s.", "r²SCAN relaxation, 4 runs (spin-polarised): from 19 s (9 atoms, 144 k-points, 9 steps) to 68 s (18 atoms, 192 k-points, 8 steps) on 16 vCPUs (AMD EPYC), summing to 2.1 min.", "r²SCAN single point with band energies, 2 runs (18 atoms, 192 k-points, spin-polarised): 42 s (bands at 53 k-points) and 87 s (bands at 328 k-points) on 16 vCPUs (AMD EPYC).", "Together these used 1.7 vCPU-hours."]}}